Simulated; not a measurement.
{"formula": "Zr2Pd9Ag", "space_group": "P4/mmm", "property": "plasma frequency and Fermi velocity", "method": {"name": "r²SCAN", "program": "The DFT code and BoltzTraP2 26.3.1", "known_error": "In our tests on 28 metals, its plasma frequencies missed the measured ones by 13% in the median and were mostly too high, most of all in the magnets Fe and FeSn, at 1.7 and 2.6 times the measured."}, "notes": ["BoltzTraP2 interpolated the bands from 702 irreducible k-points. The sums over the Fermi surface are at 300 K, without spin–orbit coupling. The plasma frequency is Drude's, unscreened. All electrons are taken to have one mean free path λ, which isn't calculated. Correlations that make electrons heavier are left out."], "values": {"plasma_frequency_eV": 3.76, "rms_fermi_velocity_1e5_m_per_s": 4.87, "resistivity_times_mean_free_path_1e-16_ohm_m2": 20.4, "lowest_plasma_frequency_eV": 1.65, "highest_plasma_frequency_eV": 4.46, "resistivity_times_mean_free_path_along_best_axis_1e-16_ohm_m2": 15.2, "resistivity_times_mean_free_path_along_worst_axis_1e-16_ohm_m2": 66.9}, "structure": {"cell": {"a": 3.992, "c": 11.946}, "sites": [["Zr", "2g", 0, 0, 0.3278], ["Pd", "1c", 0.5, 0.5, 0], ["Pd", "2e", 0, 0.5, 0.5], ["Pd", "2h", 0.5, 0.5, 0.3358], ["Pd", "4i", 0, 0.5, 0.17], ["Ag", "1a", 0, 0, 0]], "relaxed_in": "r²SCAN", "starting_structure": "a calculated one from the Alexandria database"}, "ground_state": {"method": "r²SCAN", "program": "dft", "energy_above_hull_meV_per_atom": 1, "magnetic_order": "none"}, "notes_on_the_results": {"notes": ["The plasma frequency is 4.46 eV in the ab plane and 1.65 along c, with a root mean square of 3.76. On their own k-mesh, these sums have 0.36 states per eV and atom at the Fermi level.", "The resistivity times λ is 15.2 × 10⁻¹⁶ Ω m² in the ab plane and 66.9 along c, with a harmonic mean of 20.4."]}, "run_times": {"this_property": ["r²SCAN single point with band energies (12 atoms, 256 k-points, bands at 50 k-points): 21 s on 4 vCPUs (AMD EPYC).", "r²SCAN single point with band energies, 6 runs (12 atoms, 256 k-points): from 14 s (bands at 126 k-points) to 33 s (bands at 320 k-points) on 16 vCPUs (AMD EPYC), summing to 2.4 min.", "BoltzTraP2, band interpolation and Boltzmann transport, 4 runs (12 atoms, 9 bands): from 7 s (270 irreducible k-points) to 12 s (702 irreducible k-points) on 4 vCPUs (AMD EPYC), summing to 35 s.", "Together these used 42 vCPU-minutes."]}}